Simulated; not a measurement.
{"formula": "Ag2InAlTe4", "space_group": "I-4", "property": "point defect", "of": {"defect": "interstitial H"}, "method": {"name": "r²SCAN+rVV10 supercell at one k-point, searched from several starting structures in PBEsol, corrected for its size, and set against HSE06's band edges", "program": "VASP 6.6.1, with our DFT code for the band edges and the permittivity, and pydefect 0.10.1 for the correction", "known_error": "Hydrogen's levels were 0.07 eV from measured ones on average in eight semiconductors; formation energies were 0.5 eV off for Schottky and Frenkel pairs, nearly all in halides, and a like calculation of neutral oxygen vacancies was 0.8 eV off."}, "notes": ["Charges from +1 to −3 were calculated, in a supercell of 48 atoms whose images lie 11.9 Å apart. There, at one mean-value k-point, away from Γ, VASP relaxed 17 defect structures with PBEsol, and then, with r²SCAN+rVV10, the best at each charge that the defect held. A relaxation stops, often at its first step in the second functional, once it is predicted to gain under 4 meV more in the first or 8 meV in the second, and that gain is counted. One that runs out of steps may have up to 50 meV left. The size correction (after Kumagai and Oba) uses a static permittivity of 10.6 to 10.9 by axis.", "H₂ is taken as no richer than at 1000 K and 1 bar, and all else is at 0 K.", "The remaining notes are on the crystal's structure and ground state.", "r²SCAN+rVV10 puts Cu's and Ag's filled d levels too high, so such a compound's gap is typically 0.6 to 1.1 eV too narrow, and can close.", "With spin–orbit coupling a gap in r²SCAN+rVV10 is usually too narrow, so it needn't be nearer the real one than the gap without."], "caution": "Some of these results are doubtful; see the notes after them.", "structure": {"cell": {"a": 6.407, "c": 12.401}, "sites": [["Ag", "2a", 0, 0, 0], ["Ag", "2c", 0, 0.5, 0.25], ["In", "2b", 0, 0, 0.5], ["Al", "2d", 0, 0.5, 0.75], ["Te", "8g", 0.2374, 0.2584, 0.8693]], "relaxed_in": "r²SCAN+rVV10", "starting_structure": "a calculated one, made by putting other elements into a structure from the Materials Project or the Crystallography Open Database and relaxing it with the learned potential PET-OMat"}, "values": {"host_band_gap_eV": 1.52, "stable_charges": [1, -1], "transition_levels": [{"charges": "+1/-1", "above_valence_band_eV": 0.77, "below_conduction_band_eV": 0.75}], "formation_energy_with_fermi_level_at_valence_band_top_eV": {"+1": 1.1, "-1": 2.64, "-2": 5.06}, "formation_energy_with_fermi_level_in_mid_gap_eV": 1.86, "growth_for_these_energies": {"favours_the_defect": "most", "chemical_potentials_from_elements_at_0_K_eV": {"H": -0.71}, "in_equilibrium_with": ["H₂ gas at 1000 K and 1 bar"]}}, "ground_state": {"method": "r²SCAN+rVV10", "program": "our DFT code", "energy_above_hull_meV_per_atom": 0, "magnetic_order": "none"}, "notes_on_the_results": {"notes": ["Aligned by the mean electrostatic potential, HSE06's valence-band top lies 0.29 eV below r²SCAN+rVV10's, and its conduction-band bottom 0.15 eV above r²SCAN+rVV10's, whose gap is 1.08 eV with the supercell's settings. These values leave out spin–orbit coupling, which narrows the ground state's gap by 0.18 eV. Unless it is said below, a deep level stays put while those edges move, so its depth changes by that edge's shift.", "The level (+1/−1) takes more than one electron at once (negative U), and there the charge 0 lies 0.73 eV higher by a hydrogen-like estimate.", "At a charge of +1, it has 1 Te at 1.74 Å and 1 Ag at 1.97 Å. At a charge of −1, it has 1 Al at 1.67 Å, and one Al atom has moved 0.9 Å towards it.", "At a charge of −3 at least one starting structure didn't settle, or rearranged the whole cell, and is left out.", "These numbers aren't settled, and are only for information. With the Fermi level at the valence-band top, the formation energy came out at 7.13 eV at a charge of −3.", "At a charge of −2, where it isn't stable, the last carriers may be the band's own, which only so small a cell holds near the defect. Only its likeliest places were calculated, so a lower one may have been missed. Only the nearest neighbours are listed, so longer bonds may be left out."]}, "run_times": {"this_property": ["Our DFT code, r²SCAN single point, 2 runs (8 atoms): 15 s (36 k-points) and 30 s (144 k-points) on 4 vCPUs (Intel Xeon).", "Our DFT code, r²SCAN single point with band energies, 3 runs (8 atoms): from 8 s (36 k-points, bands at 3 k-points) to 37 s (36 k-points, bands at 49 k-points) on 4 vCPUs, summing to 64 s.", "Our DFT code, HSE06 single point with band energies (8 atoms, 75 k-points, bands at 3 k-points): 99 s on 16 vCPUs (AMD EPYC).", "Our DFT code, r²SCAN DFPT Γ-point phonons, permittivity and Born charges with their ground state (8 atoms, 5×5×5 k-mesh, 7×7×7 k-mesh for the density and further k-points of its own for the field's response): 2.3 min on 16 vCPUs (AMD EPYC).", "pydefect, finite-size charge corrections, 19 runs: 2 to 3 s each on 4 vCPUs, summing to 44 s.", "Its runs, timed or not, include those on the perfect crystal, and any on an element, but not those behind its hull of competing phases."]}}